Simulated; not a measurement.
{"formula": "Rb2Fe2Cl7", "space_group": "C2/m", "property": "magnetic ground state among collinear orders", "method": {"name": "r²SCAN+U+rVV10 (U = 2.5 eV on Fe)", "program": "dft", "known_error": "On oxides and halides with a U in our tests, it told rightly whether a magnet has a net moment or is an antiferromagnet in 158 of 184, missed measured ordered moments by 0.3 μB on average, and gave an order to 10 of 11 that really have none. Its competing phases and elements may have used any of our builds. Put on one zero, their energies agreed within 0.13 meV per atom in nine of ten, but about one magnetic run in fifty ended in another state."}, "notes": ["The moments are spins alone, and a site's is that within a sphere whose radius is about 0.4 of its atom's shortest bond.", "A label such as Cl1 counts that element's sites, in the structure's order.", "In our tests on five chlorides and bromides, the gap in r²SCAN with a U was up to 1.5 eV too narrow."], "caution": "Some of these results are doubtful; see the notes after them.", "values": {"magnetic_order": "antiferromagnetic", "kind_of_order_is_decided_in_this_method": false, "net_moment_μB_per_formula_unit": 0.0, "site_moments_μB": {"Fe": [3.71, -3.71], "Cl1": [0.14, -0.14], "Cl2": [0.1, -0.1], "Cl3": [0.1, -0.1]}, "list_of_orders": [{"order": "the ground state's order (spins opposed in none of the Fe–Fe pairs at 4.81 Å, none at 4.88 Å, none at 5.53 Å and all at 6.69 Å)", "energy_meV_per_magnetic_atom": -0.8}, {"order": "spins opposed in none of the Fe–Fe pairs at 4.81 Å, none at 4.88 Å, all at 5.53 Å and all at 6.69 Å", "energy_meV_per_magnetic_atom": -0.5}, {"order": "spins opposed in none of the Fe–Fe pairs at 4.81 Å, all at 4.88 Å, half at 5.53 Å and all at 6.69 Å", "energy_meV_per_magnetic_atom": -0.4}, {"order": "spins opposed in none of the Fe–Fe pairs at 4.81 Å, all at 4.88 Å, half at 5.53 Å and none at 6.69 Å", "energy_meV_per_magnetic_atom": -0.4}, {"order": "parallel spins", "energy_meV_per_magnetic_atom": 0}, {"order": "spins opposed in all of the Fe–Fe pairs at 4.81 Å, none at 4.88 Å, half at 5.53 Å and all at 6.69 Å", "energy_meV_per_magnetic_atom": 112}]}, "structure": {"cell": {"a": 9.656, "b": 11.035, "c": 6.69, "beta": 97.76}, "sites": [["Rb", "4g", 0, 0.253, 0], ["Fe", "4i", 0.2455, 0, 0.4713], ["Cl", "2c", 0, 0, 0.5], ["Cl", "4i", 0.342, 0, 0.7926], ["Cl", "8j", 0.2782, 0.1644, 0.2894]], "relaxed_in": "r²SCAN+U+rVV10 (U = 2.5 eV on Fe)", "starting_structure": "a calculated one from the Alexandria database"}, "ground_state": {"method": "r²SCAN+U+rVV10", "program": "dft", "energy_above_hull_meV_per_atom": 104}, "notes_on_the_results": {"notes": ["By their coarse meshes of k-points, the list's energies can be several meV off.", "The crystal's relaxation moved far from the starting structure.", "The magnetic order is undecided, since the lowest states are too close to rank with confidence. One of them has a net moment of 9.0 μB per formula unit, and the values are for another. Spins are parallel out to 5.53 Å, and opposed in all of the Fe–Fe pairs at 6.69 Å and in none at 7.33 Å. The spins form alternating (001) layers, 6.6 Å apart. The pairs that Cl bridges at over 140° are Fe–Cl–Fe at 4.81 Å (180°), all parallel.", "This is the lowest state found from 18 collinear starts. The list's distances and energies, per Fe, are from rougher runs with fewer k-points, on the structure relaxed from parallel spins. With the full k-points, and relaxed only where that promised a gain, this state lies 0.8 meV per Fe below parallel spins. Relaxing this order promised next to no gain, so its structure is the one to which the parallel start relaxed. In the rougher runs, an opposed order at −0.4 meV per Fe has a gap in r²SCAN+U+rVV10 that is 0.07 eV wider than parallel spins'. The list leaves out further states, from 0.0 up. In the list, the state at +112 is a metal.", "A run that starts from free atoms' orbitals, with high parallel spins, ends instead in another insulating state. That lies 9 meV per atom above the lowest state that a search of the orbitals finds, with both on a starting guess that a learned potential had relaxed and DFT hadn't."]}}